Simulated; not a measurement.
{"formula": "NbSi2", "space_group": "P6_222", "property": "dilute substitutional solute", "of": {"solute": "Y"}, "method": {"name": "r²SCAN supercell, relaxed in a fixed cell and corrected for its strain", "program": "dft", "known_error": "In pure non-magnetic metals, plain r²SCAN missed 22 measured heats of solution by 0.13 eV on average and up to 0.5, 32 changes of volume by 0.6 Å³ and up to 3.8, with transition metals' the worst, and 18 bindings with a vacancy by 0.07 eV and up to 0.2, and all three heats at saturation were 0.3 to 0.7 eV too high; no compound was checked."}, "notes": ["One atom of Y took the place of one of Nb or Si in a supercell of 72 atoms that repeats every 9.6 Å, and the atoms were relaxed in the fixed cell. Each of two unlike sites was calculated."], "values": {"replaces": "Nb", "heat_of_solution_from_its_element_eV": 0.34, "chemical_potential_of_the_replaced_atom_for_that_heat_from_its_element_eV": -1.61, "heat_of_solution_at_saturation_eV": 2.28, "change_of_volume_Å3_per_solute_atom": 11.7, "strongest_binding_with_a_neighbouring_vacancy_eV": 0.61, "that_vacancy_is_of": "Si"}, "structure": {"cell": {"a": 4.796, "c": 6.579}, "sites": [["Nb", "3c", 0.5, 0, 0], ["Si", "6i", 0.1584, 0.3168, 0]], "relaxed_in": "r²SCAN", "starting_structure": "a measured one from the Crystallography Open Database"}, "ground_state": {"method": "r²SCAN", "program": "dft", "energy_above_hull_meV_per_atom": 0, "magnetic_order": "none"}, "notes_on_the_results": {"notes": ["Its heat of solution on Nb is 0.34 eV, counted from hcp Y (space group P6_3/mmc, ferromagnetic in r²SCAN, unlike the real metal; the moments lower that metal by about 40 meV per Y atom). That is for the growth of the host that favours the solute most, with a chemical potential, counted from the element at 0 K, of −1.61 eV for Nb, in equilibrium with elemental Si. The heat would be 2.58 eV on Si, in the growth that favours each. So those differences needn't be site preferences. The Y prefers the site of Nb to that of Si by 2.54 eV where the host is grown poorest in Nb, and the site of Nb to that of Si by 1.63 eV where it is poorest in Si. At saturation the heat on Nb is 2.28 eV, with chemical potentials, counted from the elements at 0 K, of −1.93 eV for Y and −1.61 eV for Nb, in equilibrium with elemental Si and solid Y₃Si₅ from our own calculations. That heat depends on how stable solid Y₃Si₅ really is, for which only a predicted structure was used. The higher the heat at saturation, the less dissolves.", "With the Y on Nb, relaxing moves the nearest atoms: 10 Si by 0.07 Å outwards. The Y stays on the site, and as nearest neighbours has 10 Si at 2.70 to 2.90 Å. By the cell's stress and the host's bulk modulus, each atom of Y would swell the crystal by 11.7 Å³, or 81% of a mean atom's volume. For the fixed cell's strain, 0.05 eV has been taken off its energy there. For a large misfit, larger cells changed the heats by up to 0.2 eV in our three tests, and may change them by more. This state has no moments, and no run started with one on the solute.", "On Si the Y would change the volume by +16.3 Å³, and has 9 Si at 2.75 to 3.26 Å and 5 Nb at 2.80 to 2.93 Å.", "Its binding energy with a vacancy of Si at 2.61 Å is 0.61 eV, so they attract. There the Y, which is on Nb, moves 0.30 Å towards the empty site. With other neighbours it is 0.50 eV for Si at 2.73 Å, 0.14 eV for Si at 2.84 Å and −0.29 eV for Nb at 3.25 Å. Each is counted from the solute and the vacancy in cells of their own, with every cell corrected for its strain. A lone vacancy takes 2.45 eV on Nb and 2.46 eV on Si, in the growth for which the heat of solution is given.", "No site between the atoms was calculated. Each cell was relaxed again after the Y, or a lone vacancy's neighbour, had been pushed 0.3 Å off its place, so that no symmetry could hold it. That gained no more than 0.02 eV. A lower form may still have been missed. Zero-point motion and the entropy of vibrations are left out."]}, "run_times": {"this_property": ["Choice of a supercell: 3 s on 16 vCPUs (AMD EPYC).", "r²SCAN single point, 3 runs (9 atoms, 1,440 k-points): 15 to 34 s each on 4 vCPUs, summing to 69 s.", "r²SCAN single point, 16 runs: from 46 s (71 atoms, 18 k-points, spin-polarised) to 4.8 min (71 atoms, 180 k-points) on 16 vCPUs (AMD EPYC), summing to 30 min.", "r²SCAN relaxation in a fixed cell, 24 runs (18 k-points): from 23 s (71 atoms, 5 steps) to 79 s (71 atoms, 8 steps) on 16 vCPUs (AMD EPYC), summing to 18 min.", "Together these used 13 vCPU-hours.", "Its runs, timed or not, include those on the perfect crystal, but not any shared ones behind its elements' energies and its competing phases."]}}